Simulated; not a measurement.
{"formula": "Sr5Bi3F", "space_group": "I4/mcm", "property": "Bader charges", "method": {"name": "r²SCAN+rVV10, with Bader's analysis of the density", "program": "our DFT code", "known_error": "In our tests on over 100 crystals, our DFT code's and VASP's mean charges of an element differed by 0.01 e in the median, and by about 0.3 e at most, in perchlorates, where our DFT code's match a calculation with all the electrons."}, "notes": ["Sites are numbered by element in the order of the structure's list, and are given only where an element's atoms differ by 0.05 e or more.", "A Bader charge is not an oxidation state: in a salt it's usually smaller, and in an alloy it also counts how the atoms share the space.", "Our own script averages the atoms' charges, and gives any maximum of the density on a bond between two like atoms of a non-metal or metalloid to those atoms.", "The values leave out spin–orbit coupling.", "The remaining notes are on the crystal's structure and ground state.", "Without spin–orbit coupling, the gap in r²SCAN+rVV10 of a compound of Pb, Bi or Po can be far wider than the real one, as it is in PbTe and Bi₂Te₃.", "With spin–orbit coupling a gap in r²SCAN+rVV10 is usually too narrow, so it needn't be nearer the real one than the gap without."], "structure": {"cell": {"a": 9.078, "c": 14.72}, "sites": [["Sr", "4c", 0, 0, 0], ["Sr", "16l", 0.1485, 0.6485, 0.1421], ["Bi", "4a", 0, 0, 0.25], ["Bi", "8h", 0.3449, 0.8449, 0], ["F", "4b", 0, 0.5, 0.25]], "relaxed_in": "r²SCAN+rVV10", "starting_structure": "a guess, made by putting other elements into another crystal's structure, and relaxing or resizing it with learned potentials"}, "values": {"mean_charges_e": {"Sr": 1.39, "Bi": -2.02, "F": -0.91}, "charges_of_unlike_sites_e": {"Sr1": 1.35, "Sr2": 1.41, "Bi1": -2.07, "Bi2": -1.99}, "mean_basin_volumes_Å3": {"Sr": 22.0, "Bi": 58.9, "F": 16.6}}, "ground_state": {"method": "r²SCAN+rVV10", "program": "our DFT code", "energy_above_hull_meV_per_atom": 0, "magnetic_order": "none"}, "run_times": {"this_property": ["Our DFT code, r²SCAN+rVV10 single point with Bader charges (18 atoms, 75 k-points): 47 s on 4 vCPUs (AMD EPYC)."]}}